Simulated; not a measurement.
{"formula": "Rb2PoTe3O12", "space_group": "R-3m", "property": "spin–orbit splittings at the band edges", "method": {"name": "r²SCAN with spin–orbit coupling", "program": "dft", "known_error": "In our tests on 11 semiconductors with no atom heavier than tellurium, r²SCAN's split-off energies were typically 5% under the measured ones (in Carrier and Wei, arXiv:cond-mat/0403409), while its gaps are usually too narrow, and its spin splittings have had only one test against measurement (Sakano et al., arXiv:1205.3005)."}, "notes": ["The bands, and so the gap, were made self-consistent with spin–orbit coupling, with no atom moved.", "The crystal has an inversion, which with time reversal keeps every level twofold, so no band's spins are split.", "Coordinates of k are in the reciprocal axes of the conventional cell.", "The remaining notes are on the crystal's structure and ground state.", "Nearly all the compounds of Po from which the hull is built are copies of like elements' compounds, so a missing competing phase is likelier than usual."], "caution": "The crystal's structure or ground state is in some doubt; see the notes after the results.", "values": {"r²SCAN_gap_without_the_coupling_eV": 2.31, "r²SCAN_gap_with_the_coupling_eV": 2.25, "valence_top_at": "zone-boundary point k = (0.5, 0, 0.5)", "conduction_bottom_at": "zone-boundary point k = (0, 0, 1.5)", "valence_spin_splitting_meV": 0, "valence_spin_splitting_coefficient_α_eV_Å": 0, "conduction_spin_splitting_meV": 0, "conduction_spin_splitting_coefficient_α_eV_Å": 0}, "structure": {"cell": {"a": 7.301, "c": 18.461}, "sites": [["Rb", "6c", 0, 0, 0.3816], ["Po", "3a", 0, 0, 0], ["Te", "9d", 0.5, 0, 0.5], ["O", "18h", 0.1315, 0.8685, 0.1803], ["O", "18h", 0.1461, 0.8539, 0.9345]], "relaxed_in": "r²SCAN", "starting_structure": "a guess, made by putting other elements into another crystal's structure, with its cell estimated from like compounds, by learned potentials and a fit to DFT's volumes"}, "ground_state": {"method": "r²SCAN", "program": "dft", "energy_above_hull_meV_per_atom": 0, "magnetic_order": "none"}, "notes_on_the_results": {"notes": ["Without the coupling, neither edge is a threefold level that lies clear of the other bands, so no split-off energy is given.", "The remaining notes are on the crystal's structure and ground state.", "Spin–orbit coupling narrows the gap in r²SCAN little, if at all. In our tests on such compounds of Pb, Bi or Po, that gap was typically 20 to 30% narrower than HSE06's, which may itself be too wide."]}, "run_times": {"this_property": ["r²SCAN+SOC single point with band energies (18 atoms, 50 k-points, with a search for the band edges over many further k-points): 89 s on 16 vCPUs (AMD EPYC)."]}}